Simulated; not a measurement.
{"formula": "LiGa3I4", "space_group": "I4/mmm", "property": "effective masses", "method": {"name": "r²SCAN+rVV10 without spin–orbit coupling or phonons, as the bare bands' conductivity masses, averaged over each edge's carriers at 300 K", "program": "The DFT code and BoltzTraP2 26.3.1", "known_error": "In our tests against HSE06 with spin–orbit coupling, r²SCAN's mean masses were 8% off for the electrons of 12 semiconductors and 13% off for the holes of nine, which were mostly too light."}, "notes": ["A carrier's mass is the harmonic mean over directions.", "The distance to the next band is the least at one k-point, among the states within 0.1 eV of the edge.", "Spin–orbit coupling on its heavy atoms can change the masses markedly.", "Coordinates of k are in the reciprocal axes of the conventional cell.", "The remaining notes are on the crystal's structure and ground state.", "The gap of a halide in r²SCAN+rVV10 is typically 25 to 35% too narrow, by our tests."], "structure": {"cell": {"a": 6.417, "c": 12.709}, "sites": [["Li", "2a", 0, 0, 0], ["Ga", "2b", 0, 0, 0.5], ["Ga", "4d", 0, 0.5, 0.25], ["I", "4c", 0, 0.5, 0], ["I", "4e", 0, 0, 0.2341]], "relaxed_in": "r²SCAN+rVV10", "starting_structure": "a calculated one from the Alexandria database"}, "values": {"electron_mass_mₑ": 0.31, "electron_masses_by_direction_mₑ": {"in the ab plane": 0.25, "along c": 0.52}, "electron_density_of_states_mass_mₑ": 0.49, "effective_density_of_conduction_states_at_300_K_per_cm3": 8.6e+18, "conduction_bottom_at": "zone-boundary point k = (0.5, 0.5, 0)", "distance_to_the_next_conduction_band_eV": 0.09, "hole_mass_mₑ": 0.22, "hole_masses_by_direction_mₑ": {"in the ab plane": 0.22, "along c": 0.2}, "hole_density_of_states_mass_mₑ": 0.33, "effective_density_of_valence_states_at_300_K_per_cm3": 4.8e+18, "valence_top_at": "zone-boundary point k = (0.5, 0.5, 0)", "distance_to_the_next_valence_band_eV": 0.51}, "ground_state": {"method": "r²SCAN+rVV10", "program": "dft", "energy_above_hull_meV_per_atom": 117, "magnetic_order": "none"}, "run_times": {"this_property": ["r²SCAN+rVV10 single point with band energies (8 atoms, 32 k-points, bands at 27 k-points): 13 s on 4 vCPUs (Intel Xeon).", "r²SCAN+rVV10 single point with band energies, 5 runs (8 atoms, 32 k-points): from 4 s (bands at 95 k-points) to 18 s (bands at 320 k-points) on 16 vCPUs, summing to 62 s.", "BoltzTraP2, band interpolation and Boltzmann transport (8 atoms, 5 bands, 375 irreducible k-points): 7 s on 4 vCPUs (AMD EPYC).", "Together these used 18 vCPU-minutes."]}}